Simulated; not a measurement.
{"formula": "Pd4Cu4Zn", "space_group": "I4/mmm", "property": "Bader charges", "method": {"name": "r²SCAN, with Bader's analysis of the density", "program": "our DFT code", "known_error": "In our tests on over 100 crystals, our DFT code's and VASP's mean charges of an element differed by 0.01 e in the median, and by about 0.3 e at most, in perchlorates, where our DFT code's match a calculation with all the electrons."}, "notes": ["A Bader charge is not an oxidation state: in a salt it's usually smaller, and in an alloy it also counts how the atoms share the space.", "Our own script averages the atoms' charges, and gives any maximum of the density on a bond between two like atoms of a non-metal or metalloid to those atoms.", "Electrons between the atoms, as in an electride, count as an atom's unless the density has a maximum there."], "values": {"mean_charges_e": {"Pd": -0.28, "Cu": 0.17, "Zn": 0.44}, "mean_basin_volumes_Å3": {"Pd": 15.6, "Cu": 11.4, "Zn": 10.9}}, "structure": {"cell": {"a": 7.838, "c": 3.875}, "sites": [["Pd", "8i", 0.3206, 0, 0], ["Cu", "8h", 0.3353, 0.3353, 0], ["Zn", "2a", 0, 0, 0]], "relaxed_in": "r²SCAN", "starting_structure": "a calculated one from the Alexandria database"}, "ground_state": {"method": "r²SCAN", "program": "our DFT code", "energy_above_hull_meV_per_atom": 56, "magnetic_order": "none"}, "run_times": {"this_property": ["Our DFT code, r²SCAN single point with Bader charges (9 atoms, 1,029 k-points): 36 s on 4 vCPUs (AMD EPYC)."]}}